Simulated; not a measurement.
{"formula": "Cd5OS4", "space_group": "I-4m2", "property": "point defect", "of": {"defect": "Cd vacancy", "site": ["Cd", "4e", 0, 0, 0.2165]}, "method": {"name": "r²SCAN supercell at one k-point, searched from several starting structures in PBEsol, corrected for its size, and set against HSE06's band edges", "program": "VASP 6.6.1, with our DFT code for the band edges and the permittivity, and pydefect 0.10.1 for the correction", "known_error": "This sort of defect wasn't checked systematically, but donors' levels deeper than 0.1 eV were 0.4 eV from measured ones on average, and anion vacancies' 0.6 eV, and localised holes were up to 0.8 eV too deep; formation energies were 0.5 eV off for Schottky and Frenkel pairs, nearly all in halides, and a like calculation of neutral oxygen vacancies was 0.8 eV off."}, "notes": ["At a charge of 0 or above, the vacancy's holes can bond the anions around it in many ways. So further starting structures brought those anions together, or moved one towards the empty site. The most promising new structures, if any, were also relaxed in r²SCAN, and count where it finds them clearly lower. A still lower one isn't ruled out.", "The remaining notes are on the crystal's structure and ground state.", "The gap of an oxide of Zn, Cd, In or tetravalent Sn in r²SCAN is often half the real one."], "caution": "Some of these results are doubtful; see the notes after them.", "values": {"host_band_gap_eV": 1.74, "stable_charges": [4, 3, 2, -1, -2], "further_charges_may_be_stable": true, "transition_levels": [{"charges": "+4/+3", "above_valence_band_eV": 0.68, "below_conduction_band_eV": 1.06}, {"charges": "+3/+2", "above_valence_band_eV": 0.86, "below_conduction_band_eV": 0.88}, {"charges": "+2/-1", "above_valence_band_eV": 1.13, "below_conduction_band_eV": 0.61}, {"charges": "-1/-2", "above_valence_band_eV": 1.25, "below_conduction_band_eV": 0.5, "kind": "hole localised at the defect"}], "formation_energy_with_fermi_level_at_valence_band_top_eV": {"+4": -0.71, "+3": -0.04, "+2": 0.82, "+1": 2.38, "0": 3.16, "-1": 4.21, "-2": 5.46}, "formation_energy_with_fermi_level_in_mid_gap_eV": 2.56, "growth_for_these_energies": {"favours_the_defect": "most", "chemical_potentials_from_elements_at_0_K_eV": {"Cd": -0.61}, "in_equilibrium_with": ["the phases into which the crystal would decompose, in its place", "solid CdO from the Materials Project", "solid CdS from the Materials Project", "solid Cd₃O₂(SO₄) from OQMD"]}, "opposite_growth": {"chemical_potentials_from_elements_at_0_K_eV": {"Cd": 0.0}, "in_equilibrium_with": ["the phases into which the crystal would decompose, in its place", "elemental Cd"], "adds_to_formation_energy_eV": 0.61}, "unpaired_electrons": {"+4": 0, "+3": 1, "+2": 0, "-1": 1, "-2": 0}, "capture_of_a_carrier": {"charge_before": 3, "captures": "electron", "zero_phonon_line_eV": 0.88, "relaxation_energy_eV": null, "mean_phonon_energy_meV": null, "huang_rhys_factor": null, "classical_barrier_to_nonradiative_capture_eV": null, "emission_peak_if_radiative_eV": null, "emission_width_at_300_K_eV": null}}, "structure": {"cell": {"a": 4.093, "c": 27.639}, "sites": [["Cd", "2a", 0, 0, 0], ["Cd", "4e", 0, 0, 0.2165], ["Cd", "4e", 0, 0, 0.3913], ["O", "2c", 0, 0.5, 0.25], ["S", "4f", 0, 0.5, 0.0543], ["S", "4f", 0, 0.5, 0.6627]], "relaxed_in": "r²SCAN", "starting_structure": "a calculated one, made by putting other elements into a structure from the Materials Project or the Crystallography Open Database and relaxing it with the learned potential PET-OMat"}, "ground_state": {"method": "r²SCAN", "program": "our DFT code", "energy_above_hull_meV_per_atom": 48, "magnetic_order": "none"}, "notes_on_the_results": {"notes": ["Charges from +4 to −2 were calculated, in a supercell of 90 atoms whose images lie 12.3 Å apart. There, at one mean-value k-point, away from Γ, VASP relaxed 35 defect structures with PBEsol, and then, with r²SCAN, the best at each charge that the defect held. A relaxation stops, often at its first step in the second functional, once it is predicted to gain under 4 meV more in the first or 8 meV in the second, and that gain is counted. One that runs out of steps may have up to 50 meV left. The size correction (after Kumagai and Oba) uses a static permittivity of 9.7 to 10.2 by axis. Of three sites it is on the one that is lowest at a charge of −2, by 0.06 and 0.08 eV in PBEsol. Its other charges were started only there, and on another site its levels may differ.", "Aligned by the mean electrostatic potential, HSE06's valence-band top lies 0.40 eV below r²SCAN's, and its conduction-band bottom 0.18 eV above r²SCAN's, whose gap is 1.16 eV with the supercell's settings. Unless it is said below, a deep level stays put while those edges move, so its depth changes by that edge's shift.", "The level (+2/−1) takes more than one electron at once (negative U), and there the charge +1 lies 0.43 eV higher and 0 lies 0.08 eV higher. At the level (−1/−2) the hole is localised on a single O (one with 3 Cd neighbours). Its energy is taken from the orbital that it empties, in the distorted cell with that orbital filled, since r²SCAN would spread it out, and moves with the valence-band top from r²SCAN to HSE06.", "At a charge of −2, its 2 nearest O (at first 2.25 Å away) move about 0.35 Å outwards, and its 2 nearest S (at first 2.53 Å away) move about 0.3 Å inwards. At a charge of +2, one S atom nearby moves 1.6 Å towards the site, and then has 2 O at 1.55 to 1.62 Å. At a charge of +3, with one unpaired electron and 85% of the atoms' spin on one S and two O, one S atom nearby moves 1.6 Å towards the site, and then has 2 O at 1.50 to 1.54 Å. At a charge of +4, one S atom nearby moves 2.7 Å, into the empty site, and then has 2 O at 1.49 to 1.52 Å. At a charge of −1 the defect has the localised hole. 84% of its orbital is on one O. The O's 3 bonds to Cd, of 2.13 Å, lengthen by between 0.11 and 0.14 Å.", "At a charge of 0 it or the atoms near it can rearrange, but the best such structure that was found misses being stable by 0.08 eV where it comes nearest: one S atom nearby moves 1.3 Å towards the site, and then has 1 O at 1.65 Å.", "These energies put the crystal 48 meV per atom above its competing phases of other formulas, so it is taken as level with them, which narrows the chemical potentials' range or fixes them.", "At a charge of +3 the defect can capture an electron from the conduction-band bottom, which frees 0.88 eV. The energy that the atoms then give to phonons is uncertain, since before they move the captured carrier may lie partly in a band, so it isn't given, and nor is what follows from it. Any error in HSE06's gap passes into these energies.", "O₂ is taken as no richer than at 1000 K and 1 bar, and all else is at 0 K. With the Fermi level less than 0.18 eV above the valence-band top its energy is below zero, so it would form until it had pushed the Fermi level back.", "The size correction reaches 2.0 eV, so the energy at a charge of +4 is less sure. The charge +3 is stable by only 0.09 eV, which is within this method's error, so it may not be stable at all. Only the nearest neighbours are listed, so longer bonds may be left out.", "The charges +2 and −1 are stable by 0.20 eV at most, which is within this method's error, so they may not all be stable."]}, "run_times": {"this_property": ["Our DFT code, r²SCAN single point (10 atoms, 49 k-points): 9 s on 4 vCPUs (AMD EPYC).", "Our DFT code, HSE06 single point with band energies (10 atoms, 81 k-points, bands at 1 k-point): 65 s on 16 vCPUs (AMD EPYC).", "Our DFT code, r²SCAN single point with band energies (10 atoms, 147 k-points, bands at 4 k-points): 14 s on 4 vCPUs (AMD EPYC).", "Our DFT code, r²SCAN DFPT Γ-point phonons, permittivity and Born charges with their ground state (10 atoms, 128 k-points, further k-points of its own for the field's response): 92 s on 16 vCPUs (AMD EPYC).", "pydefect, finite-size charge corrections, 43 runs: 2 to 6 s each on 4 vCPUs, summing to 2.0 min.", "Its runs, timed or not, include those on the perfect crystal, and any on an element, but not those behind its hull of competing phases."]}}